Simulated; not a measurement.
{"formula": "Ti5Au2C3", "space_group": "R-3m", "property": "orbital make-up of the electronic states", "method": {"name": "r²SCAN, with Löwdin's projections of the states", "program": "our DFT code", "known_error": "In our tests on 61 crystals, our DFT code and VASP agreed within 0.05 eV on a centre and 1 point on a share nine times in ten, but another choice of orbitals often changes a share by 10 to 60% of itself, and typically moves a centre by 0.1 eV, or by 0.3 for an early metal's d and 0.7 for a metal's p."}, "notes": ["Our DFT code projects the states on free atoms' orbitals, made orthogonal by Löwdin's method, and our own script averages over energy, so counts and shares are approximate.", "A shell's centre is the mean energy of the middle 80% of its filled states, over all its element's atoms, and its marks are the means around their 10% and 90% points. Its count includes its share of the bonds, so a formally empty shell has one too.", "Energies are from the Fermi level, and states are counted down to −12 eV, or −17 for Ti 3d and C 2p. A shell may have gaps between its marks, so its centre is a mean and needn't be a level. Weight in a distant band can pull a mark far out, and the centre too.", "Densities of states are of both spins, and are converged to about 5%, except beside narrow peaks and in dips. Those at the Fermi level are averaged over about 0.1 eV, so beside a steep edge they take in its tail.", "The rest of the states lies in shells that aren't named, such as most elements' outer s, or in no orbital, as between the atoms. Most metals' empty p shells aren't projected on, so their neighbours' counts and shares take in part of that weight.", "These states are calculated without spin–orbit coupling, which would split Au 5d."], "values": {"filled_shells": {"Ti 3d": {"electrons_per_atom": 2.8, "centre_eV": -2.56, "lower_mark_eV": null, "upper_mark_eV": -0.3}, "Au 5d": {"electrons_per_atom": 9.6, "centre_eV": -4.74, "lower_mark_eV": -5.8, "upper_mark_eV": -3.2}, "C 2p": {"electrons_per_atom": 3.4, "centre_eV": -3.38, "lower_mark_eV": -5.0, "upper_mark_eV": -2.3}}, "states_at_the_fermi_level_per_eV_per_atom": 0.69, "mean_states_per_eV_per_atom_in_ranges_from_the_fermi_level": {"−1.5 to 0 eV": 0.48, "−0.3 to 0 eV": 0.72, "0 to 0.3 eV": 0.5, "0 to 1.5 eV": 0.52}, "shares_at_the_fermi_level_percent": {"Ti 3d": 74, "C 2p": 4, "Au 5d": 3, "the rest": 18}, "states_at_the_fermi_level_per_eV_per_atom_of_its_element": {"Ti 3d": 1.02, "Au 5d": 0.1, "C 2p": 0.1}}, "structure": {"cell": {"a": 3.069, "c": 48.278}, "sites": [["Ti", "3a", 0, 0, 0], ["Ti", "6c", 0, 0, 0.1908], ["Ti", "6c", 0, 0, 0.2839], ["Au", "6c", 0, 0, 0.096], ["C", "3b", 0, 0, 0.5], ["C", "6c", 0, 0, 0.3602]], "relaxed_in": "r²SCAN", "starting_structure": "a calculated one, made by putting other elements into a structure from the Materials Project or the Crystallography Open Database and relaxing it with the learned potential PET-OMat"}, "ground_state": {"method": "r²SCAN", "program": "our DFT code", "energy_above_hull_meV_per_atom": 14, "magnetic_order": "none"}, "notes_on_the_results": {"notes": ["Part of Ti 3d lies far down, among the s bands, which pull its lower mark down to −7.0 eV, so that isn't given as a value.", "Within 1.5 eV of the Fermi level the density of states, per eV and atom and averaged over about 0.1 eV, is highest (0.78) at −0.05 eV. It stays above half of that from −0.97 to +0.33 eV. Within 1.5 eV of the Fermi level it is lowest (0.13) at the lower end of that range."]}, "run_times": {"this_property": ["Our DFT code, r²SCAN single point with density of states (10 atoms, 13×13×13 k-mesh, 25×25×25 k-mesh for the density of states): 64 s on 16 vCPUs (AMD EPYC)."]}}